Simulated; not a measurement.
{"formula": "InAlMoO6", "space_group": "P4_2nm", "property": "band gap under pressure", "method": {"name": "r²SCAN, from cells of slightly less and more volume with the shape and atoms relaxed, at 0 K", "program": "dft", "known_error": "In our tests of r²SCAN on nine mostly stiff crystals without moments, the gap's dE/d ln V was on average 1.0 eV from the measured one and its dE/dP 7 meV per GPa, though a soft crystal's error per GPa can be many times that."}, "notes": ["The remaining notes are on the crystal's structure and ground state.", "The gap in r²SCAN is typically 20 to 30% too narrow, by our tests."], "caution": "Some of these results are doubtful; see the notes after them.", "structure": {"cell": {"a": 4.645, "c": 9.054}, "sites": [["In", "2a", 0, 0, 0], ["Al", "2a", 0, 0, 0.33], ["Mo", "2a", 0, 0, 0.6676], ["O", "4c", 0.1791, 0.1791, 0.4946], ["O", "4c", 0.2074, 0.2074, 0.1806], ["O", "4c", 0.2108, 0.2108, 0.8076]], "relaxed_in": "r²SCAN", "starting_structure": "a calculated one from the Alexandria database"}, "values": {"gap_slope_with_pressure_meV_per_GPa": 4.4, "gap_slope_with_log_volume_eV": -0.92, "least_direct_gap_slope_with_log_volume_eV": -0.92, "hydrostatic_bulk_modulus_GPa": 210}, "ground_state": {"method": "r²SCAN", "program": "dft", "energy_above_hull_meV_per_atom": 84, "band_gap_eV": 1.53, "magnetic_order": "none"}, "notes_on_the_results": {"notes": ["With 2% less and more volume (steps of 0.02 in ln V), and the shape and atoms relaxed, the pressure changes by +4.41 and −3.99 GPa, which is a bulk modulus of 210 GPa. Each 1% of volume changes a by 0.37% and c by 0.25%.", "The r²SCAN gap changes by +20 meV when squeezed and by −17 meV when stretched, so dE/d ln V is −0.92 eV and dE/dP is 4.4 meV per GPa.", "The gap stays direct, so the least direct gap has nearly the same slope.", "A slope of under 1 eV in the volume is within the method's error, so even its sign is unsure."]}, "run_times": {"this_property": ["r²SCAN relaxation in a fixed cell, 5 runs (18 atoms, 192 k-points): from 16 s (4 steps) to 20 s (5 steps) on 16 vCPUs (Intel Xeon), summing to 87 s.", "r²SCAN single point with band energies, 3 runs (18 atoms, 75 k-points, bands at 30 k-points): 25 to 26 s each on 4 vCPUs (Intel Xeon), summing to 77 s.", "Together these used 28 vCPU-minutes."]}}